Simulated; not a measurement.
{"material": "Pnma LaLuO₃(100) on P-6m2 WC(10-10)", "what": "A dielectric film's permittivity, and the inverse capacitance of its ideal interface, calculated in r²SCAN+rVV10", "check_against_measurements": "The interface capacitance from this method failed its check against measurements, so it is only an ideal, abrupt interface's and shouldn't be taken for a real device's. On six measured capacitors it did worse than guessing, being about 60 m²/F too low for two of amorphous Al₂O₃, for which sapphire stood in, and from 7 too low to 9 too high for the others. The permittivities were far better than guessing, but also missed the bars that were set beforehand: the static one through a few crystals with soft modes, and the electronic one narrowly.", "cell": {"method": "Both lattices are from r²SCAN+rVV10 in VASP, and the electrode is strained to fit the film. This is the pair's smallest fit, whose faces needn't be those that would grow. The learned potential PET-MAD, with D3's dispersion, relaxed 32 placings and chose the endings and how the two lie. r²SCAN+rVV10 in our DFT code then relaxed the stack to 0.01 eV/Å, within any symmetry that it nearly had, and with the electrode's last 3 Å held where that potential left it. The DFT runs have no spin. It wasn't searched for unstable modes, and nothing tests whether the two would react.", "film": {"bulk_lattice_lengths_A": [5.956, 8.295, 5.778], "atoms": 90, "thickness_between_outer_atoms_A": 25.9, "plane_at_the_interface_before_relaxing": "2 O"}, "electrode": {"bulk_lattice_lengths_A": [2.905, 2.905, 2.833], "atoms": 48, "thickness_between_outer_atoms_A": 8.3, "plane_at_the_interface_before_relaxing": "6 C", "strain_in_the_plane": "−0.5% and −2.4%"}, "shortest_distance_across": "1.43 Å, from the electrode's C to the film's O"}, "definitions": "The permittivity is along the film's normal. For a film of thickness t, 1/C per area is t/(ε ε₀) plus this one interface's inverse capacitance, and a capacitor's other interface adds its own. t counts from where the film would begin if all its atoms had the density of its middle, and each Å by which that plane is moved into the film adds 11.29/ε m²/F. A negative value only means that the film acts thinner than t. The added oxide thickness is the same quantity in Å of SiO₂. The electrode's imperfect screening is included. A small part of that, the Fermi level's rise within its bands, was worked out from its levels outside the program. Here t counts from 0.89 Å above the electrode's highest atom. Our DFT code's own output counts t from the input's dielectric_boundary, midway between the two sides, and lacks that small part, so it prints another value.", "with_relaxed_ions": {"method": "r²SCAN+rVV10, on 5×3 k-points with 0.15 eV of Gaussian smearing. A charged sheet over the film draws in 3×10¹² electrons per cm², and the values come from a straight line through the potential's change in the film. The ions relax in its field, at 0 K, with the film free along its normal and in shear but clamped in its plane. Constant forces cancel those that the first relaxation left.", "program": "Our DFT code (PAW, 500 eV)", "known_error": "The permittivity was a median of 4% from measurements at room temperature, on 39 crystals, but four of the five measured above 30 came out 18 to 110% too high. The inverse capacitance failed its check, and in trials on about 40 stacks a thicker film, a tighter relaxation or an electrode's finer k-mesh moved it by up to 0.8 m²/F, but for one that then fell into another structure.", "warnings": ["Some of these results are doubtful; see the notes after them."], "why_null": "The film is too thin or uneven for one permittivity, which varies by 5% in its middle.", "errors_from_the_lines_bend_and_any_leak_alone": {"permittivity": 1.0, "inverse_capacitance_m2_per_F": 0.3}, "static_permittivity": null, "inverse_interface_capacitance_m2_per_F": 0.6, "added_oxide_thickness_A": 0.2, "notes_on_the_results": {"warnings": ["The gate stack's results may be inaccurate because the permittivity varies by 5.3% near the middle of the film. Use a thicker film of one material."]}}, "with_frozen_ions": {"method": "r²SCAN+rVV10, on 5×3 k-points with 0.15 eV of Gaussian smearing. A charged sheet over the film draws in 3×10¹² electrons per cm², and the values come from a straight line through the potential's change in the film. The ions are frozen.", "program": "Our DFT code (PAW, 500 eV)", "known_error": "The permittivity was 5% too high on average, against 36 measured crystals. This inverse capacitance wasn't compared with measurements. A k-mesh twice as fine moved it by up to 0.3 m²/F on ten electrodes. VASP repeated it within 0.5 on five of the six stacks that had a value in both codes.", "errors_from_the_lines_bend_and_any_leak_alone": {"permittivity": 0.005, "inverse_capacitance_m2_per_F": 0.04}, "electronic_permittivity": 4.44, "inverse_interface_capacitance_m2_per_F": 0.5, "added_oxide_thickness_A": 0.2}, "bulk_crystal": {"method": "The dielectric response of the film's bulk crystal in r²SCAN+rVV10, along the film's normal, at 0 K and in a fixed cell", "program": "our DFT code", "known_error": "Against measurements, the electronic value was 5% too high on average (41 crystals). The static one was a median of 5% off (43), but up to 60% too high where a mode is soft, and over three times too high in rutile.", "warnings": ["Some of these results are doubtful; see the notes after them."], "pressure_at_this_lattice_GPa": 2.5, "static_permittivity": 25.0, "electronic_permittivity": 4.44, "notes_on_the_results": {"warnings": ["The static dielectric tensor may be off by 0.1% because a polar mode is soft. Rerun with .accuracy('high') and without any SCF tolerance, then compare the two tensors."]}}, "structure": {"about": "As relaxed above. The first 90 atoms are the film's.", "cell_in_the_plane_A": [[5.778, 0.0], [0.0, 8.295]], "symbols": "O O La O Lu Lu O La O O O O La O Lu Lu O La O O O O La O Lu Lu O La O O O O La O Lu Lu O La O O O O La O Lu Lu O La O O O O La O Lu Lu O La O O O O La O Lu Lu O La O O O O La O Lu Lu O La O O O O La O Lu Lu O La O O W C W C W C W C W C W C W C W C W C W C W C W C W C W C W C W C W C W C W C W C W C W C W C W C", "positions_A": "3.64 4.01 41.61; 3.64 0.14 41.61; 2.91 6.22 40.96; 0.56 2.07 41.13; 5.58 0.10 40.72; 5.58 4.05 40.72; 5.22 6.22 40.62; 2.80 2.07 40.62; 1.61 4.69 39.58; 1.61 7.76 39.58; 4.66 3.66 38.90; 4.66 0.49 38.90; 0.08 6.22 38.12; 2.13 2.07 38.13; 2.82 0.02 37.81; 2.82 4.13 37.81; 3.51 6.22 37.61; 5.65 2.07 37.43; 1.09 4.67 36.58; 1.09 7.77 36.58; 3.95 3.63 35.96; 3.95 0.52 35.96; 2.74 6.22 35.12; 0.64 2.07 35.07; -0.06 -0.01 34.77; -0.06 4.16 34.77; 5.01 6.22 34.48; 2.92 2.07 34.47; 1.71 4.68 33.60; 1.71 7.76 33.60; 4.60 3.62 32.95; 4.60 0.52 32.95; 0.03 6.22 32.07; 2.14 2.07 32.08; 2.83 0.00 31.77; 2.83 4.15 31.77; 3.53 6.22 31.46; 5.64 2.07 31.46; 1.06 4.67 30.59; 1.06 7.78 30.59; 3.95 3.62 29.94; 3.95 0.52 29.94; 2.75 6.22 29.07; 0.64 2.07 29.06; -0.06 0.00 28.76; -0.06 4.15 28.76; 5.03 6.22 28.46; 2.92 2.07 28.45; 1.71 4.67 27.59; 1.71 7.78 27.59; 4.60 3.63 26.94; 4.60 0.52 26.94; 0.02 6.22 26.07; 2.14 2.07 26.04; 2.83 0.00 25.76; 2.83 4.15 25.76; 3.52 6.22 25.44; 5.63 2.07 25.44; 1.05 4.67 24.58; 1.05 7.78 24.58; 3.94 3.63 23.93; 3.94 0.52 23.93; 2.76 6.22 23.05; 0.61 2.07 23.04; -0.07 -0.02 22.74; -0.07 4.17 22.74; 5.03 6.22 22.39; 2.89 2.07 22.50; 1.74 4.61 21.62; 1.74 7.83 21.62; 4.62 3.64 20.91; 4.62 0.51 20.91; -0.04 6.22 19.84; 2.17 2.07 20.00; 2.82 0.02 19.82; 2.82 4.13 19.82; 3.41 6.22 19.58; 5.64 2.07 19.45; 1.12 4.57 18.51; 1.12 7.87 18.51; 3.95 3.70 17.93; 3.95 0.45 17.93; 2.83 6.22 17.24; 0.46 2.07 17.14; 5.65 8.23 16.70; 5.65 4.21 16.70; 5.12 6.22 17.21; 2.70 2.07 16.75; 1.91 4.55 15.74; 1.91 7.89 15.74; 4.94 6.22 6.00; 3.50 7.60 6.75; 3.50 6.22 8.46; 4.95 7.60 9.31; 4.95 6.22 11.01; 3.50 7.60 11.85; 3.54 6.22 13.55; 4.96 7.62 14.30; 2.05 6.22 6.00; 0.61 7.60 6.75; 0.61 6.22 8.46; 2.06 7.60 9.31; 2.06 6.22 11.01; 0.62 7.60 11.85; 0.59 6.22 13.53; 2.06 7.63 14.34; 4.94 0.69 6.00; 3.50 2.07 6.75; 3.50 0.69 8.46; 4.95 2.07 9.30; 4.95 0.69 10.99; 3.50 2.07 11.82; 3.52 0.71 13.50; 4.93 2.07 14.28; 2.05 0.69 6.00; 0.61 2.07 6.75; 0.61 0.69 8.46; 2.06 2.07 9.31; 2.06 0.69 10.99; 0.61 2.07 11.83; 0.61 0.71 13.50; 2.06 2.07 14.19; 4.94 3.46 6.00; 3.50 4.84 6.75; 3.50 3.46 8.46; 4.95 4.84 9.31; 4.95 3.46 10.99; 3.50 4.84 11.85; 3.52 3.44 13.50; 4.96 4.83 14.30; 2.05 3.46 6.00; 0.61 4.84 6.75; 0.61 3.46 8.46; 2.06 4.84 9.31; 2.06 3.46 10.99; 0.62 4.84 11.85; 0.61 3.44 13.50; 2.06 4.81 14.34"}, "run_times": ["structure search with the learned potential PET-MAD and D3 (138 atoms): 197 s on 16 vCPUs (AMD EPYC).", "r²SCAN+rVV10 relaxation of the stack in our DFT code (138 atoms): 783 s on 16 vCPUs (AMD EPYC).", "r²SCAN+rVV10 gating of the stack with frozen ions in our DFT code (138 atoms): 807 s on 16 vCPUs (AMD EPYC).", "r²SCAN+rVV10 gating of the stack with relaxed ions in our DFT code (138 atoms): 1,643 s on 32 vCPUs (AMD EPYC).", "r²SCAN+rVV10 dielectric response of the bulk crystal in our DFT code (20 atoms): 229 s on 16 vCPUs (AMD EPYC)."]}